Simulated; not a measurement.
{"formula": "Ba4MnAs4", "space_group": "P4_2/nmc", "property": "magnetocrystalline anisotropy and orbital moments", "method": {"name": "r²SCAN with spin–orbit coupling, in the projected form, by second variation, summed by tetrahedra", "program": "dft", "known_error": "On 20 ferromagnetic metals in our tests, given their measured structures and orders, it had the measured easy direction for 16 and the anisotropy constant within a factor of two for 10, but another order can reverse its sign. r²SCAN has no unique form for spins that can tilt. On 60 random magnets with small cells, in the DFT code but with smearing, older PAW data and coarser k-meshes, the spin–orbit part in its multicollinear form, which we trust less, differed from the projected form's by a median of 21%, and had the other sign for 6. In the projected form, second variation came within 10% of self-consistent runs for 56 of the 58 of those that had both."}, "notes": ["The anisotropy is for 0 K, and includes the dipolar energy. We haven't tested the orbital moments against measurements.", "The remaining notes are on the crystal's structure and ground state.", "r²SCAN+rVV10 can give a metal moments that are too large, or that the real one lacks, and can choose the wrong order."], "structure": {"origin_choice": 2, "cell": {"a": 9.387, "c": 6.811}, "sites": [["Ba", "8g", 0.25, 0.0207, 0.5709], ["Mn", "2a", 0.75, 0.25, 0.75], ["As", "8g", 0.25, 0.529, 0.0598]], "relaxed_in": "r²SCAN+rVV10", "starting_structure": "a calculated one from the Alexandria database"}, "values": {"anisotropy_constant_MJ_per_m3": 0.4, "anisotropy_energy_meV_per_magnetic_atom": 0.75, "easy_axis": "c", "direction_is_clear_of_the_k_point_error": true, "spin_magnetisation_T": 0.12, "orbital_moments_μB": {"spins along c": {"Mn": 0.023, "As": 0.018}, "spins along a": {"Mn": 0.015, "As": 0.01}}}, "ground_state": {"method": "r²SCAN+rVV10", "program": "dft", "energy_above_hull_meV_per_atom": 106, "magnetic_order": "ferromagnetic"}, "notes_on_the_results": {"notes": ["Spin–orbit coupling is added to the collinear state by second variation. In r²SCAN the spin moments within atomic spheres are Mn 3.47, As −0.12 μB.", "The easy axis is c. Spins at right angles to it, along a, cost 0.75 meV per magnetic atom more, so K = 0.399 MJ/m³, to within about 0.021 from the k-points and how they are summed.", "In meV per magnetic atom, the energy along a less that along c is made of +0.76 from spin–orbit coupling in second variation with smearing, −0.02 from removing the smearing and +0.01 from the dipolar fields between the atoms (without a sample's shape). Half the change in each element's spin–orbit energy is Ba −0.03, Mn +0.03, As +0.72. That splits what two elements cause together equally between them, and would add up to the first part if second order were exact.", "Orbital moments are means over a site's atoms, projected on orthogonalised (Löwdin) atomic orbitals, in second variation, and positive where parallel to the atom's spin.", "The anisotropy field 2|K|/M would be 8.6 T and the hardness 6.07, but no field, magnetic hardness or energy product is given as a value where μ₀M is under 0.2 T.", "The dipolar part is summed over the spin density of the run without spin–orbit coupling. It leaves out each atom's field on itself, taking an atom to be all the points that lie nearest to it.", "In its projected form, r²SCAN sees the spin density only along the direction that is being tested, so a tilt of the spins away from that direction has no exchange field.", "The finest k-mesh has 512 points. The directions' energies are summed on it by tetrahedra, which have no smearing but converge more slowly with the k-mesh. The density, the spin and orbital moments and the elements' shares have a Gaussian smearing of 0.1 eV. The PAW data and the cutoff, of 528 eV, are the defaults of the DFT code."]}, "run_times": {"this_property": ["r²SCAN single point (18 atoms, 64 k-points, spin-polarised): 21 s on 8 vCPUs (Intel Xeon).", "NumPy and SciPy, dipolar sum over the spin density: 14 s on 8 vCPUs (Intel Xeon).", "r²SCAN single point with force-theorem magnetic anisotropy, continued from the converged state, 2 runs (18 atoms, 64 k-points, spin-polarised): 63 s and 3.2 min (512-point k-mesh for the non-self-consistent bands) on 8 vCPUs (Intel Xeon).", "Together these used 39 vCPU-minutes."]}}